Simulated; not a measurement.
{"formula": "Ga23O27N5", "space_group": "P1", "property": "effective masses", "method": {"name": "r²SCAN without spin–orbit coupling or phonons, as the bare bands' conductivity masses, averaged over each edge's carriers at 300 K", "program": "The DFT code and BoltzTraP2 26.3.1", "known_error": "In our tests against HSE06 with spin–orbit coupling, r²SCAN's mean masses were 8% off for the electrons of 12 semiconductors and 13% off for the holes of nine, which were mostly too light."}, "notes": ["A carrier's mass is the harmonic mean over directions.", "The distance to the next band is the least at one k-point, among the states within 0.1 eV of the edge.", "Values are capped at 50 mₑ. A heavier mass is only rough, and the interpolation's noise can make it far too light.", "Coordinates of k are in the reciprocal axes of the conventional cell.", "The remaining notes are on the crystal's structure and ground state.", "The gap in r²SCAN is typically 20 to 30% too narrow, by our tests."], "structure": {"cell": {"a": 5.839, "b": 5.844, "c": 19.328, "alpha": 81.85, "beta": 82.25, "gamma": 60.54}, "sites": [["Ga", "1a", 0, 0, 0], ["Ga", "1a", -0.0018, 0.4653, 0.0952], ["Ga", "1a", 0.0207, 0.4673, 0.5949], ["Ga", "1a", 0.0227, 0.9689, 0.5958], ["Ga", "1a", 0.1503, 0.1083, 0.7293], ["Ga", "1a", 0.2293, 0.1891, 0.445], ["Ga", "1a", 0.2593, 0.7222, 0.3456], ["Ga", "1a", 0.2604, 0.7155, 0.8485], ["Ga", "1a", 0.2692, 0.2385, 0.2572], ["Ga", "1a", 0.3805, 0.3048, 0.9654], ["Ga", "1a", 0.4899, 0.4445, 0.6968], ["Ga", "1a", 0.496, 0.4615, 0.0919], ["Ga", "1a", 0.4978, 0.9711, 0.0945], ["Ga", "1a", 0.5055, 0.9758, 0.597], ["Ga", "1a", 0.5192, 0.5084, 0.5071], ["Ga", "1a", 0.6283, 0.5954, 0.2251], ["Ga", "1a", 0.7354, 0.6796, 0.9376], ["Ga", "1a", 0.7533, 0.7159, 0.3429], ["Ga", "1a", 0.7587, 0.2227, 0.3461], ["Ga", "1a", 0.7598, 0.2131, 0.8466], ["Ga", "1a", 0.7837, 0.7469, 0.7548], ["Ga", "1a", 0.8919, 0.8405, 0.4742], ["Ga", "1a", 0.9719, 0.9363, 0.1892], ["O", "1a", 0.0603, 0.0178, 0.9047], ["O", "1a", 0.0597, 0.0239, 0.4084], ["O", "1a", 0.0611, 0.5563, 0.4058], ["O", "1a", 0.0905, 0.5324, 0.9136], ["O", "1a", 0.177, 0.6444, 0.0408], ["O", "1a", 0.1775, 0.1596, 0.0371], ["O", "1a", 0.302, 0.2826, 0.1547], ["O", "1a", 0.3171, 0.8058, 0.6611], ["O", "1a", 0.3219, 0.2774, 0.6625], ["O", "1a", 0.3357, 0.7665, 0.1555], ["O", "1a", 0.433, 0.8931, 0.7851], ["O", "1a", 0.4425, 0.4082, 0.2872], ["O", "1a", 0.4534, 0.4118, 0.7918], ["O", "1a", 0.5636, 0.5141, 0.9089], ["O", "1a", 0.5663, 0.5275, 0.4076], ["O", "1a", 0.583, 0.029, 0.9075], ["O", "1a", 0.5999, 0.0204, 0.4077], ["O", "1a", 0.6815, 0.6494, 0.0408], ["O", "1a", 0.6992, 0.6696, 0.5361], ["O", "1a", 0.7006, 0.1434, 0.537], ["O", "1a", 0.7992, 0.3005, 0.157], ["O", "1a", 0.8039, 0.7701, 0.1566], ["O", "1a", 0.8164, 0.7921, 0.6542], ["O", "1a", 0.848, 0.2752, 0.6586], ["O", "1a", 0.9337, 0.3931, 0.7836], ["O", "1a", 0.9391, 0.9038, 0.2881], ["O", "1a", 0.9578, 0.9129, 0.7849], ["N", "1a", 0.1641, 0.6742, 0.5386], ["N", "1a", 0.1979, 0.1568, 0.5427], ["N", "1a", 0.4472, 0.8796, 0.2871], ["N", "1a", 0.6424, 0.1693, 0.0359], ["N", "1a", 0.9123, 0.4132, 0.2873]], "relaxed_in": "r²SCAN", "starting_structure": "a calculated one from the Alexandria database"}, "values": {"electron_mass_mₑ": 0.26, "electron_masses_by_direction_mₑ": {"at 7° from [110]": 0.25, "at 7° from [1−10]": 0.26, "at 5° from the normal to the ab plane": 0.28}, "electron_density_of_states_mass_mₑ": 0.26, "effective_density_of_conduction_states_at_300_K_per_cm3": 3.3e+18, "conduction_bottom_at": "Γ", "distance_to_the_next_conduction_band_eV": 0.7, "hole_mass_mₑ": 1.0, "hole_masses_by_direction_mₑ": {"along b": 0.36, "at 4° from the normal to the bc plane": 17, "normal to the ab plane": "over 50"}, "hole_density_of_states_mass_mₑ": 2.8, "effective_density_of_valence_states_at_300_K_per_cm3": 1.2e+20, "valence_top_at": "zone-boundary point k = (0, 0, 0.5)", "distance_to_the_next_valence_band_eV": 0.35}, "ground_state": {"method": "r²SCAN", "program": "dft", "energy_above_hull_meV_per_atom": 68, "magnetic_order": "none"}, "notes_on_the_results": {"notes": ["The valence band comes within 0.02 eV of its top at Γ too.", "Holes, whose edge lies at the zone-boundary point k = (0, 0, 0.5): 0.36 mₑ along b, 17.2 at 4° from the normal to the bc plane and 57000 normal to the ab plane, with a harmonic mean of 1.05. Their band comes within 0.02 eV of that edge at Γ, where the gap counts as direct. Their density-of-states mass, with all bands and valleys, is 2.76 mₑ. At the edge's own wavevector, the next band lies 0.44 eV lower. Among the states within 0.1 eV of the edge, that vertical distance falls to about 0.35 eV."]}, "run_times": {"this_property": ["r²SCAN single point with band energies, 7 runs (55 atoms, 16 k-points): from 23 s (bands at 1 k-point) to 7.6 min (bands at 320 k-points) on 16 vCPUs, summing to 23 min.", "BoltzTraP2, band interpolation and Boltzmann transport (55 atoms, 3 bands, 574 irreducible k-points): 21 s on 4 vCPUs (Intel Xeon).", "Together these used 6.1 vCPU-hours."]}}